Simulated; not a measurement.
{"formula": "C4H8BF4LiO", "space_group": "P2_1/c", "property": "effective masses", "method": {"name": "r²SCAN+rVV10 without spin–orbit coupling or phonons, as the bare bands' conductivity masses, averaged over each edge's carriers at 300 K", "program": "The DFT code and BoltzTraP2 26.3.1", "known_error": "We have no test on bands as narrow as its holes', whose masses depend strongly on the functional, and whose real carriers often hop as small polarons, while in our tests the electrons' masses of 12 semiconductors were 8% off HSE06's."}, "notes": ["The layers lie in the bc plane.", "A carrier's mass is the harmonic mean over directions.", "The distance to the next band is the least at one k-point, among the states within 0.1 eV of the edge.", "A density-of-states mass gives the effective density of states at 300 K, and can lie under the conductivity mass where a band isn't parabolic.", "Values are capped at 50 mₑ. A heavier mass is only rough, and the interpolation's noise can make it far too light.", "The remaining notes are on the crystal's structure and ground state.", "The gap in r²SCAN+rVV10 is typically 20 to 30% too narrow, by our tests."], "caution": "The crystal's structure or ground state is in some doubt; see the notes after the results.", "structure": {"cell": {"a": 8.359, "b": 8.976, "c": 9.635, "beta": 110.21}, "sites": [["Li", "4e", 0.0401, 0.1616, 0.3565], ["H", "4e", 0.1587, 0.0329, 0.8827], ["H", "4e", 0.3812, 0.0679, 0.9296], ["H", "4e", 0.2412, 0.1532, 0.663], ["H", "4e", 0.1884, 0.4887, 0.6425], ["H", "4e", 0.4267, 0.1274, 0.6142], ["H", "4e", 0.3744, 0.5809, 0.641], ["H", "4e", 0.409, 0.1588, 0.3241], ["H", "4e", 0.4539, 0.6442, 0.2798], ["B", "4e", 0.1515, 0.6779, 0.9299], ["C", "4e", 0.2706, 0.0818, 0.965], ["C", "4e", 0.3325, 0.2082, 0.6218], ["C", "4e", 0.3075, 0.0255, 0.121], ["C", "4e", 0.4131, 0.1539, 0.2124], ["O", "4e", 0.2377, 0.2385, 0.9734], ["F", "4e", 0.0364, 0.7152, 0.3411], ["F", "4e", 0.0966, 0.5368, 0.866], ["F", "4e", 0.1387, 0.6803, 0.0718], ["F", "4e", 0.3142, 0.707, 0.9362]], "relaxed_in": "r²SCAN+rVV10", "starting_structure": "one from the Crystallography Open Database, whose cell is measured, but whose atoms' places may be assumed or poorly refined"}, "values": {"electron_mass_mₑ": 1.3, "electron_masses_by_direction_mₑ": {"at 7° from c": 1.1, "along b": 1.5, "at 7° from the normal to the bc plane": 1.6}, "electron_mass_within_layers_mₑ": 1.2, "electron_density_of_states_mass_mₑ": 1.4, "effective_density_of_conduction_states_at_300_K_per_cm3": 3.9e+19, "conduction_bottom_at": "Γ", "distance_to_the_next_conduction_band_eV": 0.5, "hole_mass_mₑ": 21, "hole_masses_by_direction_mₑ": {"along b": 13, "along c": 17, "normal to the bc plane": "over 50"}, "hole_mass_within_layers_mₑ": 15, "hole_density_of_states_mass_mₑ": 13, "effective_density_of_valence_states_at_300_K_per_cm3": 1.2e+21, "valence_top_at": "Γ", "distance_to_the_next_valence_band_eV": 0.0}, "ground_state": {"method": "r²SCAN+rVV10", "program": "dft", "energy_above_hull_meV_per_atom": 101, "magnetic_order": "none"}, "notes_on_the_results": {"notes": ["Holes, whose edge lies at Γ: 13.1 mₑ along b, 17.3 along c and 130 normal to the bc plane, with a harmonic mean of 21.2. Within the layers the mass runs from 13.1 mₑ along b to 17.3 along c, with a harmonic mean of 14.9. Their density-of-states mass, with all bands and valleys, is 13.1 mₑ. At the edge's own wavevector, the next band lies 0.12 eV lower. Among the states within 0.1 eV of the edge, that vertical distance falls to zero.", "The remaining notes are on the crystal's structure and ground state.", "The crystal's relaxation moved far from the starting structure.", "Its volume ends 9% smaller and its cell's a ends 7% shorter than in the measured structure from which it began. The calculation leaves out thermal and zero-point expansion."]}, "run_times": {"this_property": ["r²SCAN+rVV10 single point with band energies, 6 runs (76 atoms, 16 k-points): from 16 s (bands at 28 k-points) to 75 s (bands at 320 k-points) on 16 vCPUs (AMD EPYC), summing to 4.7 min.", "BoltzTraP2, band interpolation and Boltzmann transport (76 atoms, 6 bands, 411 irreducible k-points): 9 s on 4 vCPUs (AMD EPYC).", "Together these used 75 vCPU-minutes."]}}